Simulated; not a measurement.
{"fragment": "CH3C(CH)C(CH2)CH3", "formula": "C6H9", "face": "Ru(0001)", "about": "Part of a network of reactions for the thermal atomic layer deposition of Ru on itself. The slab was cut from the crystal at rev-vdW-DF2's lattice (a = 2.711, c = 4.276 Å), and is 6.4 Å thick, with its lowest 50% of atoms held. In rev-vdW-DF2's tests of this slab with Cl, CO and an adatom, a finer k-mesh than the energies' moved an energy of adsorption by up to 0.01 eV (0.5%), a wider cell (where the site was the same) by 0.01 eV (0.6%), and more held layers by 0.07 eV (3.3%), where the percentages are of those energies' mean size.", "method": "Plane-wave PAW DFT. rev-vdW-DF2 made the structures and vibrations, from starts that learned potentials proposed, and r²SCAN+rVV10, optB88-vdW and RPBE are single points on those structures. optB88-vdW is close kin to rev-vdW-DF2, so their agreement shows little, and RPBE has no dispersion, so it binds large fragments too weakly. A star marks what is adsorbed. Each fragment is alone in its cell on a clean face, where a film that grows is crowded and rough. Energies are electronic, with no zero-point energy unless they say so. The slab is Ru64, with its lowest 32 atoms held, in a cell of 1.02 nm² by 25 Å, with a dipole correction. Its k-mesh is 2×2 shifted for structures and 3×3 shifted for energies, which are extrapolated from a Gaussian smearing of 0.2 eV. Each energy had a search for lower electronic states. rev-vdW-DF2's also tested for a magnet, and the other methods have spin only where it found one. Free molecules and solids were relaxed in rev-vdW-DF2 too, in cells and meshes of their own, and each method has one cutoff for them and the slab. Atoms count as bonded within 1.22 times the sum of their covalent radii plus 0.1 Å, and hollows of different stacking aren't told apart. Wavenumbers are with the slab held still, so by the reduced mass the stretch of a bond to one of its atoms is too low, by up to about half where that atom is much the lighter.", "search": "The learned potential PET-MAD relaxed 64 starts, which were made by docking it at random sites. It then tried 32 changes to the lowest. Another learned potential relaxed 96 more starts. DFT relaxed 5 of the proposed structures.", "known_errors": ["Against 9 binding energies of H, O and small molecules on Ru, Rh and Ir, derived from measurements, the mean absolute error was 0.33 eV (29% of the mean size) in rev-vdW-DF2, 0.49 (43%) in r²SCAN+rVV10, 0.33 (29%) in optB88-vdW and 0.29 (25%) in RPBE. In rev-vdW-DF2, all of them were too strong. RPBE's error is mostly that of NH₃ and two alkanes, which it binds too weakly or not at all. In rev-vdW-DF2, 7 differences between them of over 0.2 eV (0.61 on average) were 25% off, and 100% had the right sign. So rev-vdW-DF2 missed our pass mark (0.2 eV and 25%, with differences under 50% off and 85% right in sign). Trends between faces are barely tested. No measured case had a halogen, a precursor or a large ligand, or was on Mo or a compound.", "A random 75 early fragments were searched again, about three times as hard and from another seed. In rev-vdW-DF2 that found a state over 0.1 eV lower (3% of a mean formation energy) in 6 of them, by at most 0.8 eV. The larger ones among them had had about 50 to 65 starts on PET-MAD, where later ones have 112."], "first_starts_that_became_something_else_on_PET-MAD": {"cyclo[C(CH3)C(CH3)CH2CH]*": 1}, "formation_energy_eV": {"reaction": "6 CH4(g) → CH3C(CH)C(CH2)CH3* + 7.5 H2(g)", "rev-vdW-DF2": 3.46, "r²SCAN+rVV10": 3.82, "optB88-vdW": 3.65, "RPBE": 5.91, "range": "2.45 eV, 58% of their mean size (0.36 eV without RPBE)", "signs": "agree"}, "in_rev-vdW-DF2": {"bonded": "C to 3 Ru; H to 1 Ru (×2); C to 1 Ru (×2); C to 2 Ru", "bonds_to_the_slab_Å": {"C1–Ru(s)": [2.04, 2.15, 2.24], "H2–Ru(s)": [2.0], "C3–Ru(s)": [2.2], "C8–Ru(s)": [2.17], "C9–Ru(s)": [2.22, 2.36], "H11–Ru(s)": [1.97]}, "own_bonds_Å": {"C1–H2": 1.16, "C1–C3": 1.44, "C3–C4": 1.51, "C3–C8": 1.51, "C8–C9": 1.45, "C9–H11": 1.15, "C8–C12": 1.51}, "bader_charge_e": -0.65, "bader_charges_e": {"C1": -0.42, "C3": -0.07, "C4": 0.03, "C8": -0.06, "C9": -0.25, "C12": 0.03}, "work_function_eV": {"clean": 5.3, "with_it": 4.41}, "d_band_centre_of_the_bonded_atoms_when_clean_eV": -1.46, "largest_move_of_a_slab_atom_Å": 0.12, "wavenumbers_cm-1": "114 120 141 198 212 228 242 280 312 354 383 442 527 555 566 684 726 744 886 945 963 989 1001 1046 1083 1133 1201 1249 1265 1341 1349 1355 1415 1422 1426 1428 2374 2434 2895 2912 2959 2973 2974 3006 3009", "poses_and_their_eV_above_it_on_the_structures_mesh": [["C to 3 Ru; H to 1 Ru (×2); C to 1 Ru (×2); C to 2 Ru", 0.0], ["C to 3 Ru; H to 1 Ru; C to 1 Ru (×3)", 0.06], ["C to 3 Ru; C to 1 Ru (×2); C to 2 Ru; H to 1 Ru", 0.09], ["C to 3 Ru; C to 1 Ru (×3)", 0.09], ["C to 3 Ru (×2); H to 1 Ru (×2); C to 1 Ru (×2)", 0.18]], "structure_Å": "C1 0.00 0.00 1.46; H2 0.92 -0.53 1.92; C3 -0.36 1.23 2.13; C4 0.50 1.80 3.23; H5 0.42 2.90 3.27; H6 0.18 1.41 4.22; H7 1.56 1.54 3.09; C8 -1.83 1.55 2.17; C9 -2.21 2.92 1.88; H10 -3.10 3.34 2.38; H11 -1.35 3.67 1.96; C12 -2.68 0.76 3.14; H13 -3.74 1.00 3.04; H14 -2.54 -0.32 2.98; H15 -2.37 0.99 4.18; Ru(s) -1.24 -0.81 0.05; Ru(s) 1.55 -0.77 0.04; Ru(s) 0.19 1.60 0.03; Ru(s) -2.52 1.62 0.11; Ru(s) -1.19 3.96 0.02"}, "run_times": ["a search for a fragment's poses with the learned potential PET-MAD (79 atoms): 280 s on 16 vCPUs (AMD EPYC).", "relaxations with a learned potential, and not DFT (79 atoms): 18 s on one shared H100.", "rev-vdW-DF2 relaxation of a slab, 6 runs (64 to 79 atoms): 29 to 109 s each on 16 vCPUs (AMD EPYC).", "rev-vdW-DF2 single point on a slab, with a search for lower electronic states, 4 runs (64 to 79 atoms): 18 to 319 s each on 16 vCPUs (AMD EPYC).", "r²SCAN+rVV10 single point on a slab, with a search for lower electronic states, 2 runs (64 to 79 atoms): 115 to 126 s each on 16 vCPUs (AMD EPYC).", "optB88-vdW single point on a slab, with a search for lower electronic states, 2 runs (64 to 79 atoms): 35 to 68 s each on 16 vCPUs (AMD EPYC).", "RPBE single point on a slab, with a search for lower electronic states, 2 runs (64 to 79 atoms): 31 to 38 s each on 16 vCPUs (AMD EPYC).", "rev-vdW-DF2 force constants of an adsorbate by finite differences in the DFT code, 3 runs (79 atoms): 314 to 397 s each on 16 vCPUs (AMD EPYC)."]}